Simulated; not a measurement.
{"formula": "Ba3Bi2Se6", "space_group": "C2/m", "property": "refractive index and optical absorption", "method": {"name": "r²SCAN with spin–orbit coupling, by independent particles, with the shift that would give HSE06's gap without the coupling, and without excitons, local fields or phonons", "program": "dft", "known_error": "In our tests it missed 15 measured gaps of compounds of Tl, Pb or Bi by 0.4 eV on average, mostly too low, and eight refractive indices were 4% too high."}, "notes": ["Each transition is smeared by 0.1 eV, which limits how well an onset is placed.", "The remaining notes are on the crystal's structure and ground state.", "The ground state's band edges weren't searched for again with spin–orbit coupling, so its gap with that may be too wide. The ground state's two gaps alone don't show whether spin–orbit coupling has inverted the bands.", "Without spin–orbit coupling, the gap in r²SCAN+rVV10 of a compound of Pb, Bi or Po can be far wider than the real one, as it is in PbTe and Bi₂Te₃.", "With spin–orbit coupling a gap in r²SCAN+rVV10 is usually too narrow, unless the bands are inverted, so it needn't be nearer the real one than the gap without."], "structure": {"cell": {"a": 14.861, "b": 4.388, "c": 22.179, "beta": 92.66}, "sites": [["Ba", "4i", 0.0943, 0, 0.3674], ["Ba", "4i", 0.1573, 0, 0.7623], ["Ba", "4i", 0.3656, 0, 0.0455], ["Bi", "4i", 0.1001, 0, 0.1372], ["Bi", "4i", 0.3663, 0, 0.4498], ["Se", "2a", 0, 0, 0], ["Se", "2c", 0, 0, 0.5], ["Se", "4i", 0.1896, 0, 0.2462], ["Se", "4i", 0.256, 0, 0.5797], ["Se", "4i", 0.275, 0, 0.9042], ["Se", "4i", 0.4383, 0, 0.34], ["Se", "4i", 0.4789, 0, 0.1719]], "relaxed_in": "r²SCAN+rVV10", "starting_structure": "a calculated one from the Open Quantum Materials Database"}, "values": {"refractive_index_at_long_wavelengths": 2.98, "electronic_permittivity": 8.88, "refractive_index_at_589_nm": 3.79, "refractive_index_at_589_nm_by_polarisation": {"at 24° from c": 3.53, "at 27° from a": 3.7, "along b": 4.11}, "birefringence_at_long_wavelengths": 0.26, "birefringence_at_589_nm": 0.579, "abbe_number": null, "onset_of_direct_absorption_at_1_per_μm_eV": 1.31, "onset_above_band_gap_eV": 0.4, "onset_of_direct_absorption_at_10_per_μm_eV": 2.07, "direct_absorption_at_589_nm_per_μm": 11, "efficiency_of_an_ideal_solar_cell_0.5_μm_thick_by_direct_absorption_percent": 21.2}, "ground_state": {"method": "r²SCAN+rVV10", "program": "dft", "energy_above_hull_meV_per_atom": 50, "magnetic_order": "none"}, "notes_on_the_results": {"notes": ["Every transition is moved up by 0.26 eV, which without the coupling would make the least direct gap 1.27 eV, as in HSE06. The coupling narrows r²SCAN's least direct gap by 0.32 eV, to 0.69 eV, which the shift makes 0.95 eV. It narrows r²SCAN's band gap by 0.33 eV, and the same change turns the 1.24 eV in HSE06 into 0.91 eV.", "Direct absorption that is under 1 per μm, but can still matter in a thick piece, begins at the least direct gap of 0.95 eV.", "Some polarisation reaches 1 per μm at 1.23 eV, and at 1.43 eV all of them do, a spread of 0.19 eV. The first polarisation lies nearly perpendicular to the ab plane and the last at 5° from a, 86° apart.", "Up to 8 eV, the mean ε₂, smoothed by 0.1 eV, has peaks of 12 at 2.9 eV and 10 at 4.5 eV.", "Light of 589 nm lies above the direct gap, so the index there is the real part of a complex one, which we haven't tested and which can change fast with the wavelength. The mean index doesn't rise from 656 nm to 486, where it is 3.61 and 3.57, so it has no Abbe number.", "Sunlight (AM1.5G) offers 52.1 mA/cm² above the band gap of 0.91 eV, of which a film 500 nm thick on a mirror, with no reflection at its front, absorbs 37.7. With only the radiative loss of a perfect absorber with that gap, a film's efficiency would be 21.2%.", "Without the coupling, by the same functional and shift, absorption would reach 1 per μm at 1.98 eV, which is 0.74 eV above its band gap of 1.24 eV; the spread between polarisations would be 0.39 eV; at 589 nm the absorption would be 1.6 per μm and the index 3.41; a film's efficiency would be 16.7%."]}, "run_times": {"this_property": ["r²SCAN single point, 2 runs (22 atoms): 29 s (20 k-points) and 39 s (54 k-points) on 4 vCPUs (Intel Xeon).", "r²SCAN single point with band energies (22 atoms, 40 k-points, bands at 55 k-points): 36 s on 16 vCPUs (AMD EPYC).", "r²SCAN single point with band energies (22 atoms, 40 k-points, bands at 36 k-points): 58 s on 4 vCPUs (Intel Xeon 6975P-C).", "HSE06 single point with band energies (22 atoms, 20 k-points, bands at 6 k-points): 75 s on 32 vCPUs (AMD EPYC).", "r²SCAN+SOC single point with band energies (22 atoms, 24 k-points, with a search for the band edges over many further k-points): 42 s on 16 vCPUs (AMD EPYC).", "r²SCAN+SOC ground state and band symmetries (22 atoms, 72 k-points): 13 min on 16 vCPUs (Intel Xeon).", "r²SCAN+SOC single point with independent-particle optics (22 atoms, 24 k-points, 192-point k-mesh for the optics, 620 bands): 12 min on 16 vCPUs (AMD EPYC).", "r²SCAN single point with independent-particle optics, 2 runs (22 atoms, 310 bands): 77 s (48 k-points, 24-point k-mesh for the optics, k·p interpolation between the k-points) and 2.2 min (24 k-points, 192-point k-mesh for the optics) on 16 vCPUs (AMD EPYC).", "Together these used 8.7 vCPU-hours."]}}